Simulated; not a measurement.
{"formula": "VPd6Cu2", "space_group": "C2/m", "property": "plasma frequency and Fermi velocity", "method": {"name": "r²SCAN", "program": "The DFT code and BoltzTraP2 26.3.1", "known_error": "In our tests on 28 metals, its plasma frequencies missed the measured ones by 13% in the median and were mostly too high, most of all in the magnets Fe and FeSn, at 1.7 and 2.6 times the measured."}, "notes": ["BoltzTraP2 interpolated the bands from 10586 irreducible k-points. The sums over the Fermi surface are at 300 K, without spin–orbit coupling, averaged over magnetic domains. The plasma frequency is Drude's, unscreened. All electrons are taken to have one mean free path λ, which isn't calculated. Correlations that make electrons heavier are left out.", "These are the figures of the magnetic order that is given, and can change much with that order.", "The remaining notes are on the crystal's structure and ground state.", "r²SCAN can give a metal moments that are too large, or that the real one lacks, and can choose the wrong order."], "structure": {"cell": {"a": 8.419, "b": 3.914, "c": 7.992, "beta": 105.91}, "sites": [["V", "2a", 0, 0, 0], ["Pd", "4i", 0.0037, 0, 0.318], ["Pd", "4i", 0.3348, 0, 0.4446], ["Pd", "4i", 0.3381, 0, 0.1039], ["Cu", "4i", 0.3272, 0, 0.7742]], "relaxed_in": "r²SCAN", "starting_structure": "a calculated one from the Alexandria database"}, "values": {"plasma_frequency_eV": 2.53, "rms_fermi_velocity_1e5_m_per_s": 2.35, "resistivity_times_mean_free_path_1e-16_ohm_m2": 20.3, "lowest_plasma_frequency_eV": 2.15, "highest_plasma_frequency_eV": 2.87, "resistivity_times_mean_free_path_along_best_axis_1e-16_ohm_m2": 16.9, "resistivity_times_mean_free_path_along_worst_axis_1e-16_ohm_m2": 28.4}, "ground_state": {"method": "r²SCAN", "program": "dft", "energy_above_hull_meV_per_atom": 30, "magnetic_order": "antiferromagnetic"}, "notes_on_the_results": {"notes": ["The plasma frequency is 2.87 eV at 5° from c, 2.53 along b and 2.15 at 5° from the normal to the bc plane, with a root mean square of 2.53. On their own k-mesh, these sums have 0.62 states per eV and atom at the Fermi level.", "The resistivity times λ is 16.9 × 10⁻¹⁶ Ω m² at 4° from c, 18.7 along b and 28.4 at 4° from the normal to the bc plane, with a harmonic mean of 20.3."]}, "run_times": {"this_property": ["r²SCAN single point with band energies, 73 runs (18 atoms, 378 k-points, spin-polarised): from 80 s to 3.0 min (both of those: bands at 217 k-points) on 16 vCPUs (AMD EPYC), summing to 2.9 h.", "BoltzTraP2, band interpolation and Boltzmann transport, 3 runs (18 atoms, 24 bands): from 7 s (152 irreducible k-points) to 12 s (1,204 irreducible k-points) on 4 vCPUs, summing to 26 s.", "BoltzTraP2, band interpolation and Boltzmann transport, 2 runs (18 atoms, 24 bands): 31 s (3,655 irreducible k-points) and 5.1 min (10,586 irreducible k-points) on 32 vCPUs (AMD EPYC).", "Together these used 49 vCPU-hours."]}}